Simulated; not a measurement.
{"property": "XPS core-level shifts at a defect", "host": "monoclinic ZrO₂", "formula": "ZrO2", "space_group": "P2_1/c", "defect": "Ge on a site of Zr next to Ti on a site of Zr", "symbol": "Ge_Zr–Ti_Zr(0)", "charge": 0, "series": ["Core-level shifts of Ge in monoclinic ZrO₂", "Core-level shifts of Ti in monoclinic ZrO₂", "Core-level shifts of the host's atoms around a guest on a site of Zr next to Ti on a site of Zr in monoclinic ZrO₂"], "method": "Every value is calculated by DFT, and not measured, in the plane-wave PAW program VASP 6.6.1. The cell has 144 sites, on a lattice from r²SCAN in our DFT code, with one mean-value k-point, a cutoff of 410 eV, a finer grid for the density than usual and the PAW files Ge_d_GW, O, Ti_sv and Zr_sv. The start is the lowest state of this charge in an earlier search of many sites, shapes and spins, in r²SCAN and HSE06. Its relaxation is in the meta-GGA r²SCAN, as a closed shell. That state's bonds, charges and core levels are used to choose at most three atoms, within 5.5 Å of the defect. On that structure, r²SCAN, the screened hybrid HSE06 and the GGA PBEsol give each one's binding energy as the difference of two total energies (ΔSCF), without and with a whole core hole. Its electron leaves the cell, the valence electrons relax, and the atoms and the other core electrons are held. The hole has no spin, and there is no spin–orbit coupling. Such an energy holds a constant of the PAW file, so only its shift is given, from a reference in the same supercell. Our own code aligns each cell with the perfect one by its far atoms' core levels, and takes out the potential of a charged defect's images, as Kumagai and Oba's point charges (Phys. Rev. B 89, 195205) in the crystal's calculated static permittivity. Bader charges are from critic2, with the smooth valence density summed in the whole density's basins, so they can differ from all-electron ones. The warm-ups start from neutral atoms' density, which in a charged cell draws a harmless warning from VASP's mixer (BRMIX).", "definitions": "A positive shift is to a higher binding energy. It's that between two peaks of one sample, with one Fermi level, in the limit of few defects. A defect that moves the Fermi level also moves all the peaks together, which isn't counted. A charged defect's own potential is counted, with no screening by free carriers or by a nearby defect of the other sign. The initial-state part is from the Kohn–Sham core level in the ground state, and the screening part is the rest, which is negative where the electrons screen the hole better than at the reference. The final state is the one that an SCF with a closed shell reached, and there are no satellites, widths or intensities. Few atoms lie beside a dilute defect, so a shift doesn't show that its peak could be seen. A small v is a vacancy.", "lab_check": "This method missed its lab check, whose mark was a mean miss of 25%. On 36 shifts of a host's atom with one or two known bonds changed, r²SCAN's mean miss was 0.63 eV, or 56% of the measured shifts' mean size (59% in HSE06 and 52% in PBEsol). Of the 34 that were measured at 0.3 eV or more, it gave 33 the right sign and 1 almost no shift, but it gave the smaller shift of Si–H in silicon the wrong sign. All are lines of O, C, Si, Ge or As, so no metal's line was checked, and none was measured at a lone defect in a bulk crystal. They are of the same bond at a surface, at an interface or in a film, where its strain, screening and charge differ. Our shift was too large in 13 of the 14 where our defect was charged (mostly O–H), and too small in 15 of the 22 where it was neutral. On 6 shifts between two forms of a guest, mostly in heavily doped or implanted samples, r²SCAN's mean miss was 2.55 eV (89%), with every sign right. Most of that miss is from two shifts in SiO₂ between forms of opposite charge, which it made about 2.5 times too large.", "known_error": "In our tests in r²SCAN, a cell about twice as large moved 35 shifts at 16 charged defects by a mean 0.02 eV (1.5% of their mean size) and at most 0.08, and 12 shifts at 6 neutral ones by a mean 0.04 eV (6%) and at most 0.15, at a deep defect in silicon. A cutoff of 600 eV with harder PAW files for the light elements moved 20 shifts by a mean 0.01 eV (0.7%). Like atoms' core levels in the perfect cells differ by up to 0.04 eV, and mostly by under 0.01, so a shift of under 0.1 eV means little. Searching 61 defects again, with three times the random moves, found a lower state at 7 of their 183 stable charges (4%).", "lines": [{"line": "Ge 2p", "atom": "Ge1", "which": "the defect's own Ge", "neighbours_in_r²SCAN": "6 O at 1.87 to 2.26 Å", "Bader_charge_in_r²SCAN_e": 2.48, "against": "the line of Ge_Zr(0) in the same crystal", "shift_eV": {"r²SCAN": -0.07, "HSE06": -0.09, "PBEsol": -0.07}, "agreement_between_methods": "The three methods agree that it's within 0.1 eV of zero. They span 0.02 eV.", "parts_in_r²SCAN_eV": {"initial_state": -0.09, "screening": 0.02}, "alignment_and_images_included_in_r²SCAN_eV": -0.05, "reference_sites_in_r²SCAN": [{"neighbours": "6 O at 1.86 to 2.18 Å", "Bader_charge_e": 2.47}]}, {"line": "Ti 2p", "atom": "Ti2", "which": "the defect's own Ti", "neighbours_in_r²SCAN": "6 O at 1.84 to 2.31 Å", "Bader_charge_in_r²SCAN_e": 2.3, "against": "the line of Ti_Zr(0) in the same crystal", "shift_eV": {"r²SCAN": -0.13, "HSE06": -0.15, "PBEsol": -0.12}, "agreement_between_methods": "The three methods agree on the sign. They span 0.03 eV, or 22% of their mean size.", "parts_in_r²SCAN_eV": {"initial_state": -0.2, "screening": 0.07}, "alignment_and_images_included_in_r²SCAN_eV": -0.1, "reference_sites_in_r²SCAN": [{"neighbours": "7 O at 1.88 to 2.33 Å", "Bader_charge_e": 2.32}]}, {"line": "O 1s", "atom": "O6", "which": "the O whose bonds the defect changes most, or one of several such, which is on or near a site of its own, 1.9 Å from the nearest part of the defect", "neighbours_in_r²SCAN": "1 Ge at 1.89 Å and 2 Zr at 2.20 to 2.23 Å", "Bader_charge_in_r²SCAN_e": -1.3, "against": "the line of O on the same kind of site in the perfect crystal", "shift_eV": {"r²SCAN": -0.09, "HSE06": -0.13, "PBEsol": -0.11}, "shift_from_the_mean_line_of_all_its_sites_eV": {"r²SCAN": 0.13, "HSE06": 0.12, "PBEsol": 0.12}, "agreement_between_methods": "The three methods don't settle the sign, as at least one is within 0.1 eV of zero. They span 0.04 eV, or 36% of their mean size.", "parts_in_r²SCAN_eV": {"initial_state": 0.02, "screening": -0.11}, "alignment_and_images_included_in_r²SCAN_eV": -0.15, "reference_sites_in_r²SCAN": [{"is_this_atom's": true, "share": 0.5, "neighbours": "4 Zr at 2.15 to 2.27 Å", "Bader_charge_e": -1.36, "shift_from_the_mean_eV": 0.22}, {"share": 0.5, "neighbours": "3 Zr at 2.05 to 2.16 Å", "Bader_charge_e": -1.3, "shift_from_the_mean_eV": -0.22}]}], "structure_in_r²SCAN": {"shape": "One Ge lies on a 7-fold site of Zr, with 6 O at 1.87 to 2.26 Å. One Ti lies on a 7-fold site of Zr, with 6 O at 1.84 to 2.31 Å. Those two atoms are 4.23 Å apart.", "largest_force_eV_per_Å": 0.03, "triplet_above_the_closed_shell_at_this_structure_and_k_point_eV": 3.86, "nearest_and_most_shifted_atoms": {"columns": "atom, x, y and z (Å from the defect's middle), Bader charge (e), and initial-state shift (eV; Ge 2p, O 1s, Ti 2p and Zr 3d) from its own site in the perfect crystal, or for one of the defect's own atoms from its reference", "rows": ["Ge1 0.216 -1.554 -1.415 +2.48 -0.09", "Ti2 -0.216 1.554 1.415 +2.30 -0.20", "O3 -1.254 2.899 2.115 -1.21 +0.53", "O4 -1.297 -0.470 -1.569 -1.30 +0.24", "O5 -0.692 -2.949 -0.549 -1.32 +0.24", "O6 1.041 -0.499 -0.084 -1.30 +0.02", "O7 -1.721 0.398 1.104 -1.24 +0.22", "O8 -0.420 -2.204 -3.111 -1.30 +0.21", "O9 1.760 -2.591 -2.078 -1.34 +0.09", "O10 -0.848 2.140 -0.422 -1.26 +0.19", "O11 0.565 0.098 2.631 -1.33 -0.08", "O12 1.392 2.445 0.468 -1.33 +0.06", "O13 1.416 -0.002 -2.538 -1.33 -0.12", "O14 1.050 2.579 3.054 -1.33 -0.08", "O15 1.676 -2.895 0.641 -1.29 -0.70", "Zr16 -2.159 -1.127 -3.488 +2.66 -0.05", "Zr17 -0.035 -3.725 1.399 +2.66 -0.22", "Zr18 -2.487 -4.146 -0.845 +2.67 +0.24"]}, "references": {"Ge_Zr(0)": "One Ge lies on a 7-fold site of Zr, with 6 O at 1.86 to 2.18 Å.", "Ti_Zr(0)": "One Ti lies on a 7-fold site of Zr, with 7 O at 1.88 to 2.33 Å."}, "primitive_cell_Å": ["5.1534 0.0000 -0.0098", "0.0000 5.2249 0.0000", "-0.8617 0.0000 5.2606"], "supercell_matrix": [[-1, -2, -1], [1, -2, 1], [-2, 1, 1]], "nearest_image_Å": 12.5}, "run_times": ["r²SCAN relaxation in VASP, with core levels and a triplet's single point, 3 runs (144 atoms): 1,632 to 2,084 s each on 16 vCPUs (AMD EPYC).", "r²SCAN relaxation of the perfect cell in VASP, with core levels (144 atoms): 244 s on 16 vCPUs (Intel Xeon).", "r²SCAN single point in VASP, and its Bader charges in critic2, 4 runs (144 atoms): 326 to 491 s each on 16 vCPUs (AMD EPYC, Intel Xeon).", "r²SCAN single points without a core hole and with each, in VASP, from a semilocal warm-up, 4 runs (144 atoms): 432 to 1,690 s each on 16 vCPUs (AMD EPYC, Intel Xeon).", "HSE06 single point without a core hole, in VASP, from a semilocal warm-up, 4 runs (144 atoms): 681 to 850 s each on 16 vCPUs (AMD EPYC, Intel Xeon).", "HSE06 single point with a core hole, in VASP, from a semilocal warm-up, 7 runs (144 atoms): 877 to 6,943 s each on 16 vCPUs (AMD EPYC, Intel Xeon).", "PBEsol single points without a core hole and with each, in VASP, from a semilocal warm-up, 4 runs (144 atoms): 281 to 995 s each on 16 vCPUs (AMD EPYC, Intel Xeon).", "PBEsol single point without a core hole, in VASP, from a semilocal warm-up (144 atoms): 203 s on 16 vCPUs (AMD EPYC)."]}